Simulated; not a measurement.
{"formula": "BaPdS2", "space_group": "Cmcm", "property": "orbital make-up of the electronic states", "method": {"name": "r²SCAN+rVV10, with Löwdin's projections of the states", "program": "our DFT code", "known_error": "In our tests on 61 crystals, our DFT code and VASP agreed within 0.05 eV on a centre and 1 point on a share nine times in ten, but another choice of orbitals often changes a share by 10 to 60% of itself, and typically moves a centre by 0.1 eV, or by 0.3 for an early metal's d and 0.7 for a metal's p."}, "notes": ["Our DFT code projects the states on free atoms' orbitals, made orthogonal by Löwdin's method, and our own script averages over energy, so counts and shares are approximate.", "A shell's centre is the mean energy of the middle 80% of its filled states, over all its element's atoms, and its marks are the means around their 10% and 90% points. Its count includes its share of the bonds, so a formally empty shell has one too.", "Energies are from the valence-band top, and states are counted down to −12 eV, or −17 for Ba 5p and S 3p. A shell may have gaps between its marks, so its centre is a mean and needn't be a level. Weight in a distant band can pull a mark far out, and the centre too.", "The shares of the highest filled and the lowest empty state are means over any states that are degenerate with them. Those within 0.3 eV can differ, since a flatter band nearby can outweigh that state.", "The rest of the states lies in shells that aren't named, such as most elements' outer s, or in no orbital, as between the atoms. Most metals' empty p shells aren't projected on, so their neighbours' counts and shares take in part of that weight.", "The empty d shell of Ba is projected on for the shares, and not for the counts.", "The d shell of Ba is wide enough to take in part of the neighbours' states, so its weight in the filled states can be too high.", "These states are calculated without spin–orbit coupling, which would split Ba 5p."], "caution": "The crystal's structure or ground state is in some doubt; see the notes after the results.", "values": {"filled_shells": {"Ba 5p": {"electrons_per_atom": 6.0, "centre_eV": -12.8, "lower_mark_eV": -13.7, "upper_mark_eV": -11.9}, "Pd 4d": {"electrons_per_atom": 8.9, "centre_eV": -2.89, "lower_mark_eV": -5.0, "upper_mark_eV": -1.0}, "S 3p": {"electrons_per_atom": 5.0, "centre_eV": -2.91, "lower_mark_eV": -5.1, "upper_mark_eV": -0.9}}, "shares_within_0.3_eV_of_the_valence_band_top_percent": {"Pd 4d": 69, "S 3p": 22, "Ba 5d": 6, "the rest": 3}, "shares_within_0.3_eV_of_the_conduction_band_bottom_percent": {"S 3p": 45, "Pd 4d": 32, "Ba 5d": 16, "the rest": 6}, "shares_of_the_highest_filled_state_percent": {"Pd 4d": 70, "S 3p": 25, "Ba 5d": 1, "the rest": 4}, "shares_of_the_lowest_empty_state_percent": {"S 3p": 39, "Pd 4d": 33, "Ba 5d": 26, "the rest": 1}}, "structure": {"cell": {"a": 6.783, "b": 10.661, "c": 5.6}, "sites": [["Ba", "4c", 0, 0.3497, 0.25], ["Pd", "4a", 0, 0, 0], ["S", "8g", 0.2373, 0.0965, 0.25]], "relaxed_in": "r²SCAN+rVV10", "starting_structure": "a calculated one from the Materials Project"}, "ground_state": {"method": "r²SCAN+rVV10", "program": "our DFT code", "energy_above_hull_meV_per_atom": 15, "magnetic_order": "none"}, "notes_on_the_results": {"notes": ["The highest energy at which Ba 5p holds most of the states is −11.76 eV, with no empty range between that and the next filled states.", "The remaining notes are on the crystal's structure and ground state.", "In r²SCAN+rVV10, a gap as narrow as this crystal's is often half the real one, or less."]}, "run_times": {"this_property": ["Our DFT code, r²SCAN+rVV10 single point with density of states, 2 runs (8 atoms, 5×5×5 k-mesh, 10×10×10 k-mesh for the density of states): 9 to 15 s each on 16 vCPUs (AMD EPYC).", "Of these, the runs added for the analysis of the shells used 2.4 vCPU-minutes.", "Of these, the runs added for the analysis of the band edges used 4.0 vCPU-minutes."]}}